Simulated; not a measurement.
{"formula": "ScCo4Sn", "space_group": "F-43m", "property": "relaxed structure and formation energy", "method": {"name": "r²SCAN", "program": "dft", "known_error": "On magnetic metals in our tests, it missed measured formation enthalpies by 0.08 eV per atom and volumes by 2% on average. Its competing phases and elements may have used any of our builds. Put on one zero, their energies agreed within 0.13 meV per atom in nine of ten, but about one magnetic run in fifty ended in another state."}, "notes": ["A learned potential took the relaxation's first steps, and DFT finished it. No distortion of lower symmetry was looked for, except any that an order of spins or orbitals brings, so the crystal may be unstable against one.", "The values with spin–orbit coupling rest on a further run, with no atom moved and the spins started along c. All the others leave it out.", "The hull is built from a list of measured and predicted phases of these elements, in the same method. Most of those were relaxed by a learned potential and then loosely by DFT, which in a few left the potential's cell as it was.", "In our tests the cohesive energies of 22 transition metals missed by 0.4 eV per atom on average, and a compound carries its elements' errors in proportion.", "The states at the Fermi level are averaged over about 0.1 eV.", "The formation energy is relative to hcp Sc (ferromagnetic in r²SCAN, unlike the real metal; the moments lower that metal by about 40 meV per Sc atom), ferromagnetic fcc Co (lower in r²SCAN than its usual form) and grey Sn.", "Our list of phases has no other structure of this formula, so none was compared.", "r²SCAN puts the magnetic metals Cr, Fe and Co too low in energy beside many of their compounds, so one that has been made can seem unstable, most of all where that element is among its competing phases. In our tests, the formation energies of CoSb, Co₂P, Zr₂Co, HfCo₂, FeGe, FeSi and Cr₃Si lay about 0.1 to 0.2 eV per atom above measured ones, but those of Pt's alloys with Cr or Fe (CrPt₃, FePt, FePt₃ and Fe₃Pt) lay about as far below. r²SCAN puts grey tin, the reference for Sn, about 0.1 eV per atom too far below white tin, the metal (against the real difference in Mehl et al., arXiv:2010.07168). So a metal's formation energy can be about 0.1 eV too high for each Sn atom, as our fit to measured intermetallics also finds, with a wide scatter. That changes its energy above the hull only where elemental Sn is a competing phase.", "r²SCAN can give a metal moments that are too large, or that the real one lacks, and can choose the wrong order."], "values": {"formation_energy_eV_per_atom": -0.187, "energy_above_hull_meV_per_atom": 56, "cohesive_energy_eV_per_atom": 4.55, "band_gap_eV": 0.0, "states_at_fermi_level_per_eV_per_atom": 0.94, "unenhanced_sommerfeld_coefficient_mJ_per_K2_per_mol_of_atoms": 2.23, "density_g_per_cm3": 7.96, "volume_Å3_per_atom": 13.88, "magnetic_order": "ferromagnetic", "kind_of_order_is_decided_in_this_method": true, "net_moment_μB_per_formula_unit": 6.98, "formation_energy_with_spin_orbit_eV_per_atom": -0.186, "band_gap_with_spin_orbit_eV": 0.0, "states_at_fermi_level_with_spin_orbit_per_eV_per_atom": 0.96, "dimensions_of_bonding": 3, "is_polar": false, "nearest_neighbours_Å": {"Co–Co": 2.43, "Sc–Co": 2.87, "Co–Sn": 2.88}, "neighbours": {"Sc": "12 Co at 2.87 Å and 4 Sn at 3.00 Å", "Co": "6 Co (3 at 2.43 and 3 at 2.47 Å), 3 Sc at 2.87 Å and 3 Sn at 2.88 Å [icosahedron]", "Sn": "12 Co at 2.88 Å and 4 Sc at 3.00 Å"}, "lowest_mixture_of_other_formulas": [{"formula": "ScCo2Sn", "space_group": "Fm-3m", "share_of_atoms": 0.667, "formation_energy_eV_per_atom": -0.364, "structure_is_from": "the Materials Project"}, {"formula": "Co", "share_of_atoms": 0.333}], "energy_above_that_mixture_meV_per_atom": 56}, "structure": {"cell": {"a": 6.932}, "sites": [["Sc", "4a", 0, 0, 0], ["Co", "16e", 0.6261, 0.6261, 0.6261], ["Sn", "4c", 0.25, 0.25, 0.25]], "relaxed_in": "r²SCAN", "before_relaxation": {"source": "a calculated one from the Alexandria database", "space_group": "F-43m", "cell": {"a": 6.897}, "sites": [["Sc", "4a", 0, 0, 0], ["Co", "16e", 0.625, 0.625, 0.625], ["Sn", "4c", 0.25, 0.25, 0.25]]}}, "notes_on_the_results": {"notes": ["The relaxed crystal is itself among the listed phases, one built by analogy with a form of ScNi₄Sn."]}, "run_times": {"relaxation_and_ground_state": ["The learned potential PET-OMat, first guess at the structure, which DFT may not use (6 atoms): 8 s on 4 vCPUs (AMD EPYC).", "r²SCAN single point, 10 runs: from 5 s (6 atoms, 8×8×8 k-mesh, light settings) to 56 s (12 atoms, 256 k-points, spin-polarised, light settings) on 4 vCPUs, summing to 3.8 min.", "r²SCAN single point (12 atoms, 500 k-points, spin-polarised): 17 s on 16 vCPUs (AMD EPYC).", "r²SCAN relaxation (6 atoms, 8×8×8 k-mesh, spin-polarised, 6 steps): 32 s on 4 vCPUs (Intel Xeon).", "r²SCAN relaxation, 4 runs (spin-polarised): from 7 s (6 atoms, 8×8×8 k-mesh, 2 steps) to 23 s (12 atoms, 256 k-points, 8 steps) on 16 vCPUs (AMD EPYC), summing to 66 s.", "r²SCAN single point (6 atoms, 8×8×8 k-mesh, spin-polarised, light settings): 33 s on 4 vCPUs (Intel Xeon).", "r²SCAN single point with band energies (6 atoms, 1,024 k-points, bands at 108 k-points, spin-polarised): 30 s on 4 vCPUs (AMD EPYC).", "r²SCAN single point with density of states (6 atoms, 6×6×6 k-mesh, 12×12×12 k-mesh for the density of states, spin-polarised): 22 s on 4 vCPUs (Intel Xeon).", "r²SCAN+SOC single point with density of states (6 atoms, 6×6×6 k-mesh, 12×12×12 k-mesh for the density of states): 12 s on 16 vCPUs (AMD EPYC).", "Together these used 49 vCPU-minutes."]}}